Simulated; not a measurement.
{"formula": "La2FeGe2", "space_group": "C2/m", "property": "magnetic moments under pressure", "method": {"name": "r²SCAN, from cells of slightly less and more volume with the shape and atoms relaxed, at 0 K", "program": "dft", "known_error": "In our tests of r²SCAN on three strongly magnetic metals, the net moment's fall with pressure was within 12% of the measured one in two of them, but three times too small in YFe₂, and in 29 crystals whose d ln m/d ln V was 1 or more, another meta-GGA found no magnetic order in half, and typically differed by a factor of two in the rest."}, "notes": ["The remaining notes are on the crystal's structure and ground state.", "r²SCAN puts the magnetic metals Cr, Fe and Co too low in energy beside many of their compounds, so one that has been made can seem unstable, most of all where that element is among its competing phases.", "r²SCAN can give a metal moments that are too large, or that the real one lacks, and can choose the wrong order."], "caution": "The crystal's structure or ground state is in some doubt; see the notes after the results.", "structure": {"cell": {"a": 11.64, "b": 4.362, "c": 10.765, "beta": 118.99}, "sites": [["La", "4i", 0.0014, 0, 0.1666], ["La", "4i", 0.1866, 0, 0.6016], ["Fe", "4i", 0.2831, 0, 0.1326], ["Ge", "4i", 0.3296, 0, 0.9262], ["Ge", "4i", 0.4983, 0, 0.6288]], "relaxed_in": "r²SCAN", "starting_structure": "a guess, made by putting other elements into a structure that a learned potential had relaxed, and scaling its cell"}, "values": {"log_moment_slope_with_log_volume": 0.47, "hydrostatic_bulk_modulus_GPa": 64.9}, "ground_state": {"method": "r²SCAN", "program": "dft", "energy_above_hull_meV_per_atom": 89, "magnetic_order": "antiferromagnetic"}, "notes_on_the_results": {"notes": ["With 2% less and more volume (steps of 0.02 in ln V), and the shape and atoms relaxed, in the same magnetic order, the pressure changes by +1.35 and −1.25 GPa, which is a bulk modulus of 64.9 GPa. Each 1% of volume changes a by 0.44%, b by 0.24% and c by 0.34%, and the angles too.", "The integral of the spin density's size, which is 0.79 μB per atom, changes by −0.99% when squeezed and by +0.91% when stretched, so d ln m/d ln V is 0.47.", "The remaining notes are on the crystal's structure and ground state.", "In its magnetic order, a distortion strains the crystal by up to 0.3% and shifts atoms by up to 0.03 Å, which is averaged out in the structure that is given."]}, "run_times": {"this_property": ["r²SCAN relaxation in a fixed cell, 9 runs (20 atoms, 200 k-points, spin-polarised): from 97 s (2 steps) to 3.9 min (5 steps) on 16 vCPUs (AMD EPYC), summing to 24 min."]}}